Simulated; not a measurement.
{"formula": "IrNb4Se10", "space_group": "P-1", "property": "Bader charges", "method": {"name": "r²SCAN+rVV10, with Bader's analysis of the density", "program": "our DFT code", "known_error": "In our tests on over 100 crystals, our DFT code's and VASP's mean charges of an element differed by 0.01 e in the median, and by about 0.3 e at most, in perchlorates, where our DFT code's match a calculation with all the electrons."}, "notes": ["Sites are numbered by element in the order of the structure's list, and are given only where an element's atoms differ by 0.05 e or more.", "A Bader charge is not an oxidation state: in a salt it's usually smaller, and in an alloy it also counts how the atoms share the space.", "Our own script averages the atoms' charges, and gives any maximum of the density on a bond between two like atoms of a non-metal or metalloid to those atoms.", "Electrons between the atoms, as in an electride, count as an atom's unless the density has a maximum there.", "The values leave out spin–orbit coupling."], "caution": "The crystal's structure or ground state is in some doubt; see the notes after the results.", "values": {"mean_charges_e": {"Ir": 0.15, "Nb": 1.6, "Se": -0.66}, "charges_of_unlike_sites_e": {"Nb1": 1.56, "Nb2": 1.65, "Se1": -0.82, "Se2": -0.54, "Se3": -0.54, "Se4": -0.62, "Se5": -0.76}, "mean_basin_volumes_Å3": {"Ir": 17.1, "Nb": 13.5, "Se": 26.8}}, "structure": {"cell": {"a": 6.052, "b": 7.242, "c": 8.811, "alpha": 69.82, "beta": 69.91, "gamma": 88.4}, "sites": [["Ir", "1a", 0, 0, 0], ["Nb", "2i", 0.2407, 0.4056, 0.5934], ["Nb", "2i", 0.3281, 0.8034, 0.2046], ["Se", "2i", 0.0612, 0.7502, 0.5073], ["Se", "2i", 0.0979, 0.6455, 0.0916], ["Se", "2i", 0.2802, 0.1594, 0.0866], ["Se", "2i", 0.3299, 0.0524, 0.7145], ["Se", "2i", 0.4891, 0.5523, 0.7125]], "relaxed_in": "r²SCAN+rVV10", "starting_structure": "a calculated one from the Materials Project"}, "ground_state": {"method": "r²SCAN+rVV10", "program": "our DFT code", "energy_above_hull_meV_per_atom": 70, "magnetic_order": "none", "kind_of_order_is_decided_in_this_method": false}, "notes_on_the_results": {"notes": ["The remaining notes are on the crystal's structure and ground state.", "The magnetic order is undecided, since the lowest states are too close to rank with confidence."]}, "run_times": {"this_property": ["Our DFT code, r²SCAN+rVV10 single point with Bader charges (15 atoms, 288 k-points): 66 s on 16 vCPUs (Intel Xeon)."]}}